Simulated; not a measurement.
{"formula": "Tl2TcOF5", "space_group": "Fmm2", "property": "magnetic ground state among collinear orders", "method": {"name": "r²SCAN+rVV10", "program": "dft", "known_error": "On oxides and halides that come out as metals without a U in our tests, it told rightly whether a magnet has a net moment or is an antiferromagnet in 25 of 44, and gave moments to 32 of 38 that have no magnetic order. Its competing phases and elements may have used any of our builds. Put on one zero, their energies agreed within 0.13 meV per atom in nine of ten, but about one magnetic run in fifty ended in another state."}, "notes": ["The moments are spins alone, and a site's is that within a sphere whose radius is about 0.4 of its atom's shortest bond. That holds only a third to three quarters of a 4d or 5d ion's spin.", "A label such as F2 counts that element's sites, in the structure's order.", "The values with spin–orbit coupling rest on a further run, with no atom moved and the spins started along c. All the others leave it out.", "The polarisation is averaged over about 0.1 eV.", "Without a U, r²SCAN+rVV10 can turn an insulating oxide or halide with moments into a metal.", "r²SCAN+rVV10 can give a metal moments that are too large, or that the real one lacks, and can choose the wrong order."], "caution": "Some of these results are doubtful; see the notes after them.", "structure": {"cell": {"a": 7.889, "b": 8.674, "c": 8.886}, "sites": [["Tl", "8b", 0.25, 0.25, 0], ["Tc", "4a", 0, 0, 0.2463], ["O", "4a", 0, 0, 0.0506], ["F", "4a", 0, 0, 0.4739], ["F", "8c", 0, 0.2253, 0.2559], ["F", "8d", 0.2395, 0, 0.272]], "relaxed_in": "r²SCAN+rVV10", "starting_structure": "a calculated one from the Alexandria database"}, "values": {"magnetic_order": "ferromagnetic", "kind_of_order_is_decided_in_this_method": false, "net_moment_μB_per_formula_unit": 2.0, "magnetisation_T": 0.15, "site_moments_μB": {"Tc": 0.93, "O": 0.07, "F2": 0.06, "F3": 0.04}, "spin_polarisation_at_fermi_level_percent": 100, "whole_band_gap_of_the_insulating_spin_eV": 2.81, "with_spin_orbit": {"sizes_of_spin_moments_μB": {"Tc": 0.93}, "net_spin_moment_μB_per_formula_unit": 1.99}, "without_it_on_the_same_k_points": {"sizes_of_spin_moments_μB": {"Tc": 0.93}, "net_spin_moment_μB_per_formula_unit": 2.0}, "list_of_orders_from_another_structure_or_filling": [{"order": "spins opposed in none of the Tc–Tc pairs at 5.86 Å and all at 5.94 Å", "energy_meV_per_magnetic_atom": -0.2}, {"order": "parallel spins", "energy_meV_per_magnetic_atom": 0}, {"order": "spins opposed in all of the Tc–Tc pairs at 5.86 Å and all at 5.94 Å", "energy_meV_per_magnetic_atom": 1.4}, {"order": "spins opposed in all of the Tc–Tc pairs at 5.86 Å and none at 5.94 Å", "energy_meV_per_magnetic_atom": 2.1}]}, "ground_state": {"method": "r²SCAN+rVV10", "program": "dft", "energy_above_hull_meV_per_atom": 83}, "notes_on_the_results": {"notes": ["By their coarse meshes of k-points, the list's energies can be several meV off.", "The runs in the list of orders had another structure, spin state or filling of the orbitals than the ground state, so their energies don't measure the coupling of its spins.", "The crystal's relaxation began in space group I4mm with 9 atoms in the primitive cell, and didn't keep that symmetry.", "The crystal's strongest bonds, judged by their lengths, formed layers before its relaxation, and now form a three-dimensional network.", "The magnetic order is undecided, since the lowest states are too close to rank with confidence. One of them has opposed spins and no net moment, and the values are for another.", "No state is clearly lower than this one, of those found from 16 collinear starts. The list's distances and energies, per Tc, are from rougher runs with fewer k-points, on one structure close to the final one. With the two compared states relaxed and with the full k-points, the best other state lies 0.2 meV per Tc lower. That is so slight that parallel spins are shown by convention.", "The starting structure's symmetry leaves electrons in a partly filled degenerate level, so strains that split it were tried too, and led to this state.", "Parallel spins gain 51 meV per Tc on leaving the crystal's symmetry, under which the electrons share a degenerate level's orbitals equally. That comes from filling some of those orbitals rather than others, together with the distortion, and mostly from the filling if the atoms hardly move.", "It is a half-metal, with its gap in the minority spin."]}}